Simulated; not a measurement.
{"formula": "(NH4)3KCu2Cl8·4H2O", "space_group": "P-4", "property": "relaxed structure and formation energy", "method": {"name": "r²SCAN+rVV10", "program": "dft", "known_error": "On layered crystals in our tests, it missed measured formation enthalpies by 0.08 eV per atom and volumes by 1.9% on average. Its competing phases and elements may have used any of our builds. Put on one zero, their energies agreed within 0.13 meV per atom in nine of ten, but about one magnetic run in fifty ended in another state."}, "notes": ["A learned potential took the relaxation's first steps, and DFT finished it. No distortion of lower symmetry was looked for, except any that an order of spins or orbitals brings, so the crystal may be unstable against one.", "The hull is built from a list of measured and predicted phases of these elements, in the same method. Most of those were relaxed by a learned potential and then loosely by DFT, which in a few left the potential's cell as it was.", "In our tests the cohesive energies of 22 transition metals missed by 0.4 eV per atom on average, and a compound carries its elements' errors in proportion.", "The formation energy leaves out zero-point energy, which matters with so much hydrogen, and in our tests those of compounds rich in N–H bonds lay 0.06 to 0.19 eV per atom below their measured enthalpies.", "A label such as O1 counts that element's sites, in the structure's order.", "Our list of phases has no other structure of this formula, so none was compared.", "The relaxed crystal is itself among the listed phases, one from the Materials Project.", "r²SCAN binds monovalent Cu in oxides too weakly against divalent Cu and the metal, by about 0.1 eV for each Cu atom in our test against measurement. So it makes Cu₂O unstable against CuO and Cu, though the real one is stable. r²SCAN binds monovalent Cu in halides too weakly against divalent Cu and the metal, by 0.3 to 0.5 eV for each Cu atom in our tests against measurement. So it makes the real CuCl, CuBr and CuI unstable, and halides with less Cu too stable.", "Without a U, the gap in r²SCAN+rVV10 of a compound with moments on an open d shell can be several times too narrow.", "r²SCAN+rVV10 can choose the wrong magnetic order, or give one to a crystal that really has none."], "structure": {"cell": {"a": 7.455, "c": 7.879}, "sites": [["K", "1a", 0, 0, 0], ["Cu", "2g", 0, 0.5, 0.2475], ["O", "2g", 0, 0.5, 0.0013], ["O", "2g", 0, 0.5, 0.4939], ["N", "1b", 0, 0, 0.5], ["N", "1c", 0.5, 0.5, 0], ["N", "1d", 0.5, 0.5, 0.5], ["H", "4h", 0.0783, 0.0811, 0.5752], ["H", "4h", 0.0752, 0.4244, 0.5664], ["H", "4h", 0.0762, 0.4252, 0.9289], ["H", "4h", 0.4176, 0.4229, 0.5753], ["H", "4h", 0.4185, 0.4221, 0.9248], ["Cl", "4h", 0.212, 0.2816, 0.2462], ["Cl", "4h", 0.2234, 0.2755, 0.7498]], "relaxed_in": "r²SCAN+rVV10", "before_relaxation": {"source": "a calculated one from the Materials Project", "space_group": "P-4", "cell": {"a": 7.68, "c": 8.007}, "sites": [["K", "1a", 0, 0, 0], ["Cu", "2g", 0, 0.5, 0.249], ["O", "2g", 0, 0.5, 0.0033], ["O", "2g", 0, 0.5, 0.4944], ["N", "1b", 0, 0, 0.5], ["N", "1c", 0.5, 0.5, 0], ["N", "1d", 0.5, 0.5, 0.5], ["H", "4h", 0.0723, 0.0837, 0.5744], ["H", "4h", 0.0747, 0.4262, 0.5665], ["H", "4h", 0.075, 0.4264, 0.9313], ["H", "4h", 0.4157, 0.4283, 0.5746], ["H", "4h", 0.4161, 0.428, 0.9255], ["Cl", "4h", 0.2038, 0.2856, 0.246], ["Cl", "4h", 0.2178, 0.2865, 0.7478]]}}, "values": {"formation_energy_eV_per_atom": -0.924, "energy_above_hull_meV_per_atom": 0, "cohesive_energy_eV_per_atom": 3.35, "band_gap_eV": 1.58, "gap_is_direct": false, "least_direct_gap_eV": 1.69, "density_g_per_cm3": 2.18, "volume_Å3_per_atom": 11.52, "magnetic_order": "ferromagnetic", "kind_of_order_is_decided_in_this_method": true, "net_moment_μB_per_formula_unit": 2.0, "dimensions_of_bonding": 2, "is_polar": false, "nearest_neighbours_Å": {"O–H": 0.98, "N–H": 1.03, "Cu–O": 1.94, "H–Cl": 2.11, "Cu–Cl": 2.27, "K–Cl": 3.27}, "neighbours": {"K": "8 Cl (4 at 3.27 and 4 at 3.30 Å) [KCl₈ cube]", "Cu": "2 O at 1.94 Å (180° apart) and 4 Cl (2 at 2.27 and 2 at 2.91 Å) [CuO₂Cl₄ octahedron, uneven bonds]", "O1 and O2": "2 H at 0.98 Å (109° apart) and 1 Cu at 1.94 Å", "N1, N2 and N3": "4 H at 1.03 Å", "H1, H4 and H5": "1 N at 1.03 Å, facing 1 Cl at 2.27 to 2.28 Å (N–H···Cl 174 to 175°)", "H2 and H3": "1 O at 0.98 Å, facing 1 Cl at 2.11 to 2.13 Å (O–H···Cl 173 to 174°)", "Cl1": "1 Cu at 2.27 Å and 1 K at 3.27 Å", "Cl2": "2 H at 2.11 and 2.13 Å (bonded to other atoms), 1 Cu at 2.91 Å and 1 K at 3.30 Å"}, "lowest_mixture_of_other_formulas": [{"formula": "(NH4)2CuCl4·2H2O", "space_group": "P4_2/mnm", "share_of_atoms": 0.553, "formation_energy_eV_per_atom": -0.826, "structure_is_from": "the Materials Project"}, {"formula": "H2O", "space_group": "R-3", "share_of_atoms": 0.158, "formation_energy_eV_per_atom": -1.067, "structure_is_from": "the Materials Project"}, {"formula": "NH4Cl", "space_group": "P-43m", "share_of_atoms": 0.158, "formation_energy_eV_per_atom": -0.706, "structure_is_from": "the Materials Project"}, {"formula": "KCuCl3", "space_group": "P2_1/c", "share_of_atoms": 0.132, "formation_energy_eV_per_atom": -1.425, "structure_is_from": "the Materials Project"}], "energy_above_that_mixture_meV_per_atom": 0}, "notes_on_the_results": {"notes": ["The lowest orders that were compared lie within 1 meV per magnetic atom of each other, so in this method the crystal would order only below about 10 K, if at all, unless other pairs of spins couple more strongly.", "The strongest bonds, judged by their lengths, form layers and separate NH₄ groups, and the shortest contact between those is H–Cl at 2.13 Å. That joins two of one kind of part, and not parts of different kinds. Between atoms other than H it is O–Cl at 3.10 Å.", "The formation energy is relative to bcc K, fcc Cu, O₂ molecules, N₂ molecules, H₂ molecules and Cl₂ molecules.", "The band gap runs from the top of the valence bands at Γ in the majority spin to the bottom of the conduction bands at a point near k = (0.12, 0.12, 0.04) in the other. At their nearest, the two edges' k-points lie 0.15 Å⁻¹ apart. The least direct gap within one spin lies at Γ. Here k is in the reciprocal axes of the conventional cell."]}, "run_times": {"relaxation_and_ground_state": ["The learned potential PET-MAD, first guess at the structure, which DFT may not use (38 atoms): 15 s on 4 vCPUs (Intel Xeon).", "r²SCAN+rVV10 single point, 10 runs (spin-polarised): from 6 s (38 atoms, 3×3×3 k-mesh) to 50 s (152 atoms, 8 k-points, light settings) on 16 vCPUs, summing to 3.0 min.", "r²SCAN+rVV10 single point (38 atoms, 3×3×3 k-mesh, light settings): 19 s on 4 vCPUs (Intel Xeon).", "r²SCAN+rVV10 relaxation, 5 runs (spin-polarised): from 12 s (38 atoms, 3×3×3 k-mesh, 7 steps) to 2.8 min (76 atoms, 64 k-points, 2 steps) on 16 vCPUs, summing to 4.3 min.", "r²SCAN+rVV10 single point with band energies, 2 runs (38 atoms, 128 k-points, spin-polarised): 19 s (bands at 26 k-points) and 54 s (bands at 21 k-points) on 16 vCPUs.", "Together these used 2.3 vCPU-hours."]}}